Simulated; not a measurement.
{"material": "amorphous Zr₅₅Hf₂₆Si₁₉ oxide", "family": "amorphous high-κ oxides", "design": {"base": "Zr", "second": "Hf", "second_percent": 26, "third": "Si", "third_percent": 19, "fourth": null, "fourth_percent": 0, "nitrogen": 0}, "nominal_atomic_percent": {"Hf": 8.67, "O": 66.67, "Si": 6.33, "Zr": 18.33}, "method": "The learned potential PET-MAD-S 1.6 cooled 6 melts of about 100 atoms (starting temperature 4000 to 4300 K) at 88 to 95 K/ps, with its pressure corrected to DFT's, to 45% of their starting temperature, and then to 300 K in a few ps. r²SCAN+rVV10 then relaxed each glass's atoms and volume at 0 K. Springs kept the hot anions from pairing. So fast a quench leaves more disorder than a real glass has, and the composition may really crystallise or unmix. VASP then calculated the cells in r²SCAN+rVV10 at one k-point, without spin. A cell counts as relaxed if no force is over 0.15 eV/Å. A learned potential proposes how the ions follow a strain or a field, and directions in which it slides are pinned. That can leave one cell's modulus a fifth too high. The moduli are Voigt's averages, an upper bound. Neighbours are counted within 1.32 times the cation's usual distance to its three nearest anions, and their means are over the cations. The mean bond length averages each kind of bond's median. The formation energy is from the elements' crystals and molecules, whose runs had their own cutoff and k-meshes, with no correction. The electrons' responses are plain r²SCAN's. The spectrum is of independent electrons on a finer mesh, with the empty bands raised by HSE06's shift. Tauc's line is fitted where α is 30,000 to 200,000 per cm, and no gap is given where it ends well below the cells' lowest transitions. The index is at 633 nm, from ε∞ in a finite field, with that spectrum's dispersion.", "check_against_measurements": {"summary": "Against measurements on dense films and bulk glasses of oxides and oxynitrides, this method's mean error, and its root-mean-square error in a change, were: density 1% low and 5% (45 cases); Young's modulus 18% low and 21% (29 cases); index 1% high and 3% (34 cases); dielectric constant κ 3% low and 37% (76 cases); Tauc gap 13% low and 23% (31 cases, and 1 with no value). Over amorphous materials of all sorts, they were 1% high and 2% for 50 bond lengths, and 1% high and 13% for 53 coordination numbers. No formation energy or thermal conductivity was compared.", "properties": {"density": {"bar": "met", "least_change_taken_as_resolved": "12%"}, "Young's modulus": {"bar": "missed, with an error in a change of 21% (23% among films), against a bar of 11% and 64% for predicting no change", "least_change_taken_as_resolved": "26%"}, "refractive index": {"bar": "missed, with an error in a change of 4.1% among films, against a bar of 3.5% and 19% for predicting no change", "least_change_taken_as_resolved": "7%"}, "dielectric constant κ": {"bar": "missed, with an error in a change of 37% (45% among films), against a bar of 15% and 90% for predicting no change", "least_change_taken_as_resolved": "57%"}, "Tauc gap": {"bar": "missed, with an error in a change of 23%, against a bar of 9% and 39% for predicting no change", "least_change_taken_as_resolved": "26%"}, "mean bond length": {"bar": "missed, with an error in a change of 2.7% among films, against a bar of 2% and 22% for predicting no change", "least_change_taken_as_resolved": "4%"}, "mean coordination number": {"bar": "missed, with an error in a change of 13% (15% among films), against a bar of 10% and 69% for predicting no change", "least_change_taken_as_resolved": "17%"}}}, "known_limit": "In the comparison with measurements, five of nine films with much La or Zr had a calculated κ of 1.6 to 1.8 times the measured one, though two of LaLuO₃ had a third too little. So a rise in κ that comes from adding either may not be real.", "density_g_per_cm3": {"mean": 5.84, "standard_error": 0.08, "cells": 6}, "youngs_modulus_gpa": {"mean": 124.783, "standard_error": 5.841, "cells": 5}, "refractive_index": {"mean": 2.029, "standard_error": 0.013, "cells": 4}, "static_dielectric_constant": {"mean": 16.862, "standard_error": 0.528, "cells": 4}, "tauc_gap_ev": {"mean": 5.275, "standard_error": 0.018, "cells": 4}, "mean_coordination": {"mean": 5.855, "standard_error": 0.067, "cells": 6}, "mean_bond_length_angstrom": {"mean": 2.056, "standard_error": 0.007, "cells": 6}, "formation_energy_ev_per_atom": {"mean": -3.524, "standard_error": 0.008, "cells": 6}, "reuss_lower_bound_on_youngs_modulus_gpa": 112.633, "neighbours": {"Hf": {"O": {"number": 6.346, "median_distance_angstrom": 2.106}}, "O": {"Hf": {"number": 0.825, "median_distance_angstrom": 2.106}, "Si": {"number": 0.38, "median_distance_angstrom": 1.629}, "Zr": {"number": 1.722, "median_distance_angstrom": 2.127}}, "Si": {"O": {"number": 4.0, "median_distance_angstrom": 1.629}}, "Zr": {"O": {"number": 6.264, "median_distance_angstrom": 2.127}}}, "spectrum": {"note": "Near and below the gap it includes the defect states that so fast a quench leaves.", "photon_energy_ev": [4.3, 4.8, 5.3, 5.8, 6.3, 6.8, 7.3, 7.8, 8.3], "epsilon_2": [0.0, 0.001, 0.055, 0.39, 1.388, 2.688, 3.961, 4.612, 4.788]}, "notes_on_the_results": {"remarks": ["Cell 1 gave no elastic constants. They came out unstable, which this method's noise can cause.", "HSE06's highest filled and lowest empty levels at Γ, which may be a defect's, lie 5.31, 4.91, 4.68, 5.03 eV apart in the cells. It puts the six levels on each side of the gap 1.15 eV further apart, on average, than r²SCAN does.", "Tauc's line is fitted to the cells' mean r²SCAN spectrum of independent electrons, raised by that much, where α is 30,000 to 200,000 cm⁻¹. α first reaches 10,000 cm⁻¹ at 5.40 eV and 100,000 cm⁻¹ at 6.10 eV.", "The cells' own indices are 2.050, 1.992, 2.049, 2.026, and those cells' mean density is 5.852 g/cm³."]}, "run_times": ["melt and quench on the learned potential PET-MAD-S 1.6 (with VASP's single points, to correct its pressure), 6 runs (99 to 102 atoms): 3,391 to 7,772 s each on 4 vCPUs (AMD EPYC, Intel Xeon).", "r²SCAN+rVV10 relaxation in VASP, 6 runs (99 to 102 atoms): 295 to 782 s each on 16 vCPUs (AMD EPYC, Intel Xeon).", "r²SCAN response to a field in VASP, 4 runs (99 to 102 atoms): 1,091 to 1,651 s each on 16 vCPUs (AMD EPYC, Intel Xeon).", "r²SCAN+rVV10 force constants in VASP, 4 runs (99 to 102 atoms): 501 to 685 s each on 16 vCPUs (AMD EPYC, Intel Xeon).", "r²SCAN+rVV10 elastic constants in VASP, with no result: 1,414 s on 16 vCPUs (AMD EPYC).", "HSE06 levels in VASP, 4 runs (99 to 102 atoms): 163 to 254 s each on 16 vCPUs (AMD EPYC, Intel Xeon).", "r²SCAN optical spectrum in VASP, 4 runs (99 to 102 atoms): 441 to 817 s each on 16 vCPUs (AMD EPYC, Intel Xeon).", "r²SCAN+rVV10 elastic constants in VASP, 5 runs (99 to 102 atoms): 765 to 1,348 s each on 16 vCPUs (AMD EPYC, Intel Xeon)."]}